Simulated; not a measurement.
{"formula": "In2AlF5", "space_group": "Cmcm", "property": "band gap under pressure", "method": {"name": "r²SCAN+rVV10, from cells of slightly less and more volume with the shape and atoms relaxed, at 0 K", "program": "dft", "known_error": "In our tests of r²SCAN on nine mostly stiff crystals without moments, the gap's dE/d ln V was on average 1.0 eV from the measured one and its dE/dP 7 meV per GPa, though a soft crystal's error per GPa can be many times that."}, "notes": ["Its molecules, chains or layers are only weakly bound to one another, so the modulus, and any slope per GPa, is rough.", "The remaining notes are on the crystal's structure and ground state.", "The gap of a halide in r²SCAN+rVV10 is typically 25 to 35% too narrow, by our tests."], "caution": "Some of these results are doubtful; see the notes after them.", "values": {"gap_slope_with_pressure_meV_per_GPa": -203, "gap_slope_with_log_volume_eV": 2.65, "least_direct_gap_slope_with_log_volume_eV": 2.61, "hydrostatic_bulk_modulus_GPa": 13.0}, "structure": {"cell": {"a": 8.144, "b": 9.922, "c": 7.18}, "sites": [["In", "8g", 0.2298, 0.3147, 0.25], ["Al", "4a", 0, 0, 0], ["F", "4c", 0, 0.0431, 0.25], ["F", "8e", 0.22, 0, 0], ["F", "8f", 0, 0.1748, 0.5622]], "relaxed_in": "r²SCAN+rVV10", "starting_structure": "a guess, made by putting other elements into another crystal's structure, and relaxing or resizing it with learned potentials"}, "ground_state": {"method": "r²SCAN+rVV10", "program": "dft", "energy_above_hull_meV_per_atom": 95, "band_gap_eV": 2.69, "magnetic_order": "none"}, "notes_on_the_results": {"notes": ["With 2% less and more volume (steps of 0.02 in ln V), and the shape and atoms relaxed, the pressure changes by +0.29 and −0.23 GPa, which is a bulk modulus of 13.0 GPa. Each 1% of volume changes a by 0.53%, b by 0.48% and c by −0.01%.", "The r²SCAN+rVV10 gap changes by −55 meV when squeezed and by +51 meV when stretched, so dE/d ln V is 2.65 eV and dE/dP is −203.1 meV per GPa.", "The least direct gap changes by −54 meV when squeezed and by +50 meV when stretched, so its dE/d ln V is 2.61 eV and its dE/dP is −200.5 meV per GPa.", "A small strain leads to a lower energy, so the structure may be unstable, and these results are for it with its symmetry kept."]}, "run_times": {"this_property": ["r²SCAN+rVV10 relaxation in a fixed cell, 8 runs (16 atoms, 144 k-points): from 7 s (1 step) to 18 s (5 steps) on 16 vCPUs (AMD EPYC), summing to 95 s.", "r²SCAN+rVV10 single point with band energies, 3 runs (16 atoms, 36 k-points, bands at 39 k-points): 7 to 9 s each on 16 vCPUs (AMD EPYC), summing to 23 s.", "Together these used 31 vCPU-minutes."]}}